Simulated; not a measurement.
{"formula": "Ta3Nb5", "space_group": "P4/mmm", "property": "Bader charges", "method": {"name": "r²SCAN, with Bader's analysis of the density", "program": "our DFT code", "known_error": "In our tests on over 100 crystals, our DFT code's and VASP's mean charges of an element differed by 0.01 e in the median, and by about 0.3 e at most, in perchlorates, where our DFT code's match a calculation with all the electrons."}, "notes": ["A Bader charge is not an oxidation state: in a salt it's usually smaller, and in an alloy it also counts how the atoms share the space.", "Our own script averages the atoms' charges, and gives any maximum of the density on a bond between two like atoms of a non-metal or metalloid to those atoms.", "Electrons between the atoms, as in an electride, count as an atom's unless the density has a maximum there.", "The values leave out spin–orbit coupling."], "structure": {"cell": {"a": 3.303, "c": 13.227}, "sites": [["Ta", "1a", 0, 0, 0], ["Ta", "2h", 0.5, 0.5, 0.3753], ["Nb", "1b", 0, 0, 0.5], ["Nb", "2g", 0, 0, 0.2491], ["Nb", "2h", 0.5, 0.5, 0.1258]], "relaxed_in": "r²SCAN", "starting_structure": "a calculated one from the Alexandria database"}, "values": {"mean_charges_e": {"Ta": -0.11, "Nb": 0.07}, "mean_basin_volumes_Å3": {"Ta": 19.0, "Nb": 17.5}}, "ground_state": {"method": "r²SCAN", "program": "our DFT code", "energy_above_hull_meV_per_atom": 7, "magnetic_order": "none"}, "run_times": {"this_property": ["Our DFT code, r²SCAN single point with Bader charges (8 atoms, 676 k-points): 36 s on 4 vCPUs (AMD EPYC)."]}}